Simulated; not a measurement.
{"subject": "A step of wet etching: the Si–N bond of Si(NHSiH₃)₂(OH)–NHSiH₃, attacked in water by OH⁻, with 3 further water molecules", "context": "The cluster is a free molecule that stands for one site of silicon nitride, with no lattice to hold it. The etchant is met in TMAH, KOH and ammonia baths. Clusters and etchants are crossed systematically, so this needn't be a workable etch, and one step's rate isn't a film's etch rate.", "cluster_smiles": "O[Si:1](N[SiH3])(N[SiH3])[NH:2][SiH3]", "etchant_smiles": "[OH-:3]", "numbered_atoms": "1 is the centre, 2 leaves it, and 3 or an atom like it attacks. Protons on N, O, S and halogens are free to move, so the names are of the starting forms.", "total_charge": -1, "method": {"search": "A learned potential (OrbMol-v2), with a correction for the solvent that we fitted to DFT, searched at random for the complexes, intermediates and saddles, with protons passing directly or by way of the other molecules. It kept only paths on which the named etchant breaks the named bond, though a water may bind the centre too, and which leave the cluster's other bonds whole. So an attack by another of the molecules, on another bond or on a capping group may be faster. Most of that search ran on a quicker network that we taught to copy the potential, which then refined the lowest. All structures are closed shells, so no path by way of radicals, or of the solid's own electrons and holes, was searched.", "structures_and_vibrations": "B3LYP-D4 in PySCF, in a C-PCM continuum of water with SMD's radii (but at least 2 Å for metals), then converged the lowest candidates, followed each saddle downhill to both its ends by relaxations in short steps, and gave the vibrations, by differences of its forces. Its basis is def2-SVP on H to F, and def2-TZVP on heavier atoms without the main groups' f functions, with diffuse functions on N, chalcogens and halogens. Every structure, vibration and energy here is from DFT or beyond. ", "energies": "Final energies are single points by PySCF, in the def2-TZVPD basis with density fitting, in SMD's continuum of water at 25 °C, with SMD18's radii for Br and I and at least 2 Å for each metal. Elements past Kr have def2's scalar-relativistic core potentials, and there is no other relativity, no spin–orbit coupling and no counterpoise correction. The second continuum is C-PCM, with 1.2 times the van der Waals radii (1.32 Å for H, and at least 2.4 Å for metals) and no surface tensions. The values in a vacuum are on the same structures. There most ions with two or more negative charges don't bind their last electrons, which only the basis holds in. CCSD(T) is a composite estimate of its basis limit in a vacuum, with ωB97M-V's solvation energy added: Hartree–Fock in quadruple zeta, MP2's correlation extrapolated from triple and quadruple zeta (both by PySCF), and Psi4's DLPNO-CCSD(T) less its local MP2 in triple zeta, with its normal cut-offs, but for a tight one on pairs and looser ones on triples. The bases are jun-cc-pV(n+d)Z for H, B to F and Al to Cl, cc-pwCVnZ for the d block, and aug-cc-pwCVnZ less its highest diffuse shell for the heavier p block, with core potentials from Cu on. The d block's outer cores and the heavier p block's d shells are correlated, and other cores are frozen. On 14 small reactions of ours, the local approximation was 0.014 eV (0.6% of their mean size) from canonical CCSD(T) on average, and at most 0.04 eV (3%), and bound every complex a little too weakly.", "charges_and_bond_orders": "Charges, Wiberg's bond orders (both in intrinsic atomic orbitals) and frontier levels are ωB97M-V's in SMD. Atoms are numbered by their lines in that point's own structure, and angles are in degrees.", "free_energies": "A free energy adds to each method's energy the zero-point and thermal terms of a rigid rotor and harmonic oscillator, with Grimme's free-rotor entropy for soft modes, at 1 mol/L. Each state is the lowest arrangement that was found for it, with no symmetry number or entropy of conformers, so values are for one bond. Changes of conformer and of hydrogen bonds, the moves of protons away from an intermediate's centre or within the reactants' and products' complexes, and a metal's uptake of water are all taken to be fast.", "barriers_and_rates": "The barrier is the largest rise in free energy along the path, from the separate reactants, their complex, or any intermediate that is reached before that rise's top. B3LYP-D4, with estimated thermal terms, judges which minima off the path are so reached. But where such a minimum seemed deep enough to raise the barrier, and its way in lay within about 30 kJ/mol of that top, ωB97M-V at 25 °C settles it for all methods. Every method's barrier is along the path that is lowest by ωB97M-V, which needn't be its own lowest. Rates are Eyring's, with no tunnelling or recrossing. The continuum is that of pure water at 25 °C at every temperature, which is a rough stand-in for a hot or concentrated bath, and its own entropy is counted in the energy. Bringing molecules together costs a gas's entropy here, so a barrier from the separate reactants probably grows too fast with temperature, by roughly 15 kJ/mol in 100 K, and these rates give no reliable activation energy."}, "known_errors": "These calculations missed their check against measurements, in every method. On 31 measured rates of molecules in water, ωB97M-V's barriers are 13 kJ/mol (17%) off on average, which is over a hundredfold in rate. It orders 49 of 53 clearly different pairs of molecules' rates rightly, but its differences are about as far off as the measured ones are large. Against 19 etch rates of Si, Ge and their compounds, each taken as one site's barrier, it's 27 kJ/mol (30%) off, and orders only 16 of 21 clear pairs rightly, so it doesn't predict selectivities. Its 22 activation energies are 30 kJ/mol (51%) too low on average. No molecule tested an oxidation, fluoride's attack on Si, or any bond of Si or Ge but Si–O, and nothing tested HfO₂, ZrO₂, a low-k film or any III–V compound but AlN. For Si–N bonds, ωB97M-V's barriers are 38 kJ/mol (40%) too low on average against six etch rates of silicon nitride, and they wrongly make it faster than silica in dilute HF. Water's own path also runs in such a bath, so a barrier above water's doesn't mean that this etchant slows the step. In our own tests, three new searches in place of the one, with an earlier and less thorough way of following them up, moved 102 barriers by 4 kJ/mol (6%) on average, 13 of them by over 10, and by at most 26. Converging and vibrating the structures again in a triple-zeta basis on every atom moved 21 smaller cases' barriers by 1.2 kJ/mol (1.4%) on average, and by at most 4. The forces leave out the grid's response. Adding it, on a finer grid, moved 34 structures' free energies by 0.3 kJ/mol on average (0.4% of a typical barrier), and by at most 3.", "separate_reactants": {"about": "The zero of every level is the cluster alone at 1 mol/L, and the etchant together with its waters at 1 mol/L, each in the continuum.", "cluster": {"centre": "Si2", "centre's_charge": 1.81, "centre's_neighbours": [{"atoms": "Si2–N7", "group": "NH(Si), which leaves", "length_ang": 1.717, "bond_order": 0.75, "charge": -1.2, "hydrogen_bonds_accepted": 0}, {"atoms": "Si2–O1", "group": "OH", "length_ang": 1.654, "bond_order": 0.74, "charge": -0.91, "hydrogen_bonds_accepted": 0, "angle_from_the_leaving_atom": 113}, {"atoms": "Si2–N3", "group": "NH(Si)", "length_ang": 1.715, "bond_order": 0.76, "charge": -1.2, "hydrogen_bonds_accepted": 0, "angle_from_the_leaving_atom": 108}, {"atoms": "Si2–N5", "group": "NH(Si)", "length_ang": 1.712, "bond_order": 0.77, "charge": -1.2, "hydrogen_bonds_accepted": 0, "angle_from_the_leaving_atom": 109}], "highest_filled_eV": -9.811, "lowest_empty_eV": 0.802}, "etchant_with_its_waters": {"molecules": "OH⁻ + 3 H₂O", "highest_filled_eV": -9.85}}, "mechanism": "associative: the centre takes a new group, and the bond breaks afterwards", "lowest_path_found": [{"point": "the reactants' complex", "molecules": "Si₄H₁₂N₃O⁻ + 4 H₂O", "free_energy_at_25_C_kJ_per_mol": {"ωB97M-V": -8.8, "PBE0-D3(BJ)": -10.3, "r²SCAN-D4": -13.0, "LC-ωPBE-D3(BJ)": -6.6, "CCSD(T)": -8.9, "ωB97M-V in C-PCM": -11.5}, "energy_without_thermal_terms_by_ωB97M-V_kJ_per_mol": -72.1, "centre": "Si2", "centre's_charge": 1.76, "centre's_neighbours": [{"atoms": "Si2–N7", "group": "NH(Si), which leaves", "length_ang": 1.736, "bond_order": 0.71, "charge": -1.2, "hydrogen_bonds_accepted": 0}, {"atoms": "Si2–O1", "group": "O", "length_ang": 1.603, "bond_order": 0.92, "charge": -1.02, "hydrogen_bonds_accepted": 3, "angle_from_the_leaving_atom": 113}, {"atoms": "Si2–N3", "group": "NH(Si)", "length_ang": 1.734, "bond_order": 0.72, "charge": -1.19, "hydrogen_bonds_accepted": 0, "angle_from_the_leaving_atom": 106}, {"atoms": "Si2–N5", "group": "NH(Si)", "length_ang": 1.736, "bond_order": 0.71, "charge": -1.2, "hydrogen_bonds_accepted": 0, "angle_from_the_leaving_atom": 106}]}, {"point": "saddle 1", "what": "Between the two ends of its descents, Si2–O9 forms.", "unstable_mode_per_cm": "138i", "that_mode_mostly_changes": ["Si2–O9"], "free_energy_at_25_C_kJ_per_mol": {"ωB97M-V": 46.8, "PBE0-D3(BJ)": 52.9, "r²SCAN-D4": 42.9, "LC-ωPBE-D3(BJ)": 55.5, "CCSD(T)": 52.4, "ωB97M-V in C-PCM": 43.2}, "energy_without_thermal_terms_by_ωB97M-V_kJ_per_mol": -27.0, "centre": "Si2", "centre's_charge": 1.75, "centre's_neighbours": [{"atoms": "Si2–N7", "group": "NH(Si), which leaves", "length_ang": 1.725, "bond_order": 0.76, "charge": -1.18, "hydrogen_bonds_accepted": 0}, {"atoms": "Si2–O1", "group": "OH", "length_ang": 1.671, "bond_order": 0.7, "charge": -0.91, "hydrogen_bonds_accepted": 0, "angle_from_the_leaving_atom": 117}, {"atoms": "Si2–N3", "group": "NH(Si)", "length_ang": 1.724, "bond_order": 0.76, "charge": -1.18, "hydrogen_bonds_accepted": 0, "angle_from_the_leaving_atom": 117}, {"atoms": "Si2–N5", "group": "NH(Si)", "length_ang": 1.754, "bond_order": 0.68, "charge": -1.18, "hydrogen_bonds_accepted": 0, "angle_from_the_leaving_atom": 102}, {"atoms": "Si2–O9", "group": "OH", "length_ang": 2.491, "bond_order": 0.17, "charge": -0.91, "hydrogen_bonds_accepted": 2, "angle_from_the_leaving_atom": 81}]}, {"point": "intermediate 1", "what": "an adduct", "molecules": "Si₄H₁₄N₃O₂⁻ + 3 H₂O", "free_energy_at_25_C_kJ_per_mol": {"ωB97M-V": 19.4, "PBE0-D3(BJ)": 28.7, "r²SCAN-D4": 19.6, "LC-ωPBE-D3(BJ)": 27.5, "CCSD(T)": 21.2, "ωB97M-V in C-PCM": 17.8}, "energy_without_thermal_terms_by_ωB97M-V_kJ_per_mol": -64.7, "centre": "Si2", "centre's_charge": 1.72, "centre's_neighbours": [{"atoms": "Si2–N7", "group": "NH(Si), which leaves", "length_ang": 1.756, "bond_order": 0.72, "charge": -1.17, "hydrogen_bonds_accepted": 0}, {"atoms": "Si2–O1", "group": "OH", "length_ang": 1.834, "bond_order": 0.49, "charge": -0.86, "hydrogen_bonds_accepted": 2, "angle_from_the_leaving_atom": 88}, {"atoms": "Si2–N3", "group": "NH(Si)", "length_ang": 1.786, "bond_order": 0.67, "charge": -1.15, "hydrogen_bonds_accepted": 1, "angle_from_the_leaving_atom": 119}, {"atoms": "Si2–N5", "group": "NH(Si)", "length_ang": 1.756, "bond_order": 0.72, "charge": -1.17, "hydrogen_bonds_accepted": 0, "angle_from_the_leaving_atom": 121}, {"atoms": "Si2–O9", "group": "OH", "length_ang": 1.79, "bond_order": 0.51, "charge": -0.91, "hydrogen_bonds_accepted": 0, "angle_from_the_leaving_atom": 92}]}, {"point": "saddle 2", "what": "Between the two ends of its descents, H30 moves from O11 to N7.", "unstable_mode_per_cm": "1063i", "that_mode_mostly_changes": ["O11–H30", "N7–H30"], "free_energy_at_25_C_kJ_per_mol": {"ωB97M-V": 49.9, "PBE0-D3(BJ)": 52.3, "r²SCAN-D4": 39.6, "LC-ωPBE-D3(BJ)": 55.6, "CCSD(T)": 53.4, "ωB97M-V in C-PCM": 48.0}, "energy_without_thermal_terms_by_ωB97M-V_kJ_per_mol": -27.6, "centre": "Si2", "centre's_charge": 1.74, "centre's_neighbours": [{"atoms": "Si2–N7", "group": "NH₂(Si), which leaves", "length_ang": 1.953, "bond_order": 0.48, "charge": -1.04, "hydrogen_bonds_accepted": 0}, {"atoms": "Si2–O1", "group": "OH", "length_ang": 1.717, "bond_order": 0.63, "charge": -0.87, "hydrogen_bonds_accepted": 1, "angle_from_the_leaving_atom": 85}, {"atoms": "Si2–N3", "group": "NH(Si)", "length_ang": 1.748, "bond_order": 0.73, "charge": -1.17, "hydrogen_bonds_accepted": 0, "angle_from_the_leaving_atom": 91}, {"atoms": "Si2–N5", "group": "NH(Si)", "length_ang": 1.751, "bond_order": 0.73, "charge": -1.17, "hydrogen_bonds_accepted": 0, "angle_from_the_leaving_atom": 92}, {"atoms": "Si2–O9", "group": "OH", "length_ang": 1.778, "bond_order": 0.54, "charge": -0.92, "hydrogen_bonds_accepted": 0, "angle_from_the_leaving_atom": 177}], "other_changing_bonds": [{"atoms": "N7–H30", "length_ang": 1.277, "bond_order": 0.45}, {"atoms": "O11–H30", "length_ang": 1.249, "bond_order": 0.41}]}, {"point": "intermediate 2", "what": "an adduct", "molecules": "Si₄H₁₅N₃O₂ + OH⁻ + 2 H₂O", "free_energy_at_25_C_kJ_per_mol": {"ωB97M-V": 49.0, "PBE0-D3(BJ)": 55.0, "r²SCAN-D4": 42.5, "LC-ωPBE-D3(BJ)": 57.4, "CCSD(T)": 54.5, "ωB97M-V in C-PCM": 47.8}, "energy_without_thermal_terms_by_ωB97M-V_kJ_per_mol": -37.9, "note": "It's the same molecule as intermediate 3, but for its conformer and any protons away from the centre, with a like group named as the one that leaves. So no saddle need be crossed between them.", "centre": "Si2", "centre's_charge": 1.75, "centre's_neighbours": [{"atoms": "Si2–N7", "group": "NH₂(Si), which leaves", "length_ang": 2.15, "bond_order": 0.34, "charge": -0.96, "hydrogen_bonds_accepted": 0}, {"atoms": "Si2–O1", "group": "OH", "length_ang": 1.738, "bond_order": 0.57, "charge": -0.91, "hydrogen_bonds_accepted": 0, "angle_from_the_leaving_atom": 178}, {"atoms": "Si2–N3", "group": "NH(Si)", "length_ang": 1.752, "bond_order": 0.71, "charge": -1.17, "hydrogen_bonds_accepted": 1, "angle_from_the_leaving_atom": 87}, {"atoms": "Si2–N5", "group": "NH(Si)", "length_ang": 1.742, "bond_order": 0.73, "charge": -1.17, "hydrogen_bonds_accepted": 0, "angle_from_the_leaving_atom": 87}, {"atoms": "Si2–O9", "group": "OH", "length_ang": 1.666, "bond_order": 0.74, "charge": -0.93, "hydrogen_bonds_accepted": 0, "angle_from_the_leaving_atom": 88}]}, {"point": "saddle 3", "what": "Between the two ends of its descents, Si2–N7 breaks.", "unstable_mode_per_cm": "84i", "that_mode_mostly_changes": ["Si2–N7"], "free_energy_at_25_C_kJ_per_mol": {"ωB97M-V": 44.6, "PBE0-D3(BJ)": 50.0, "r²SCAN-D4": 38.5, "LC-ωPBE-D3(BJ)": 54.2, "CCSD(T)": 50.7, "ωB97M-V in C-PCM": 44.4}, "energy_without_thermal_terms_by_ωB97M-V_kJ_per_mol": -34.6, "note": "By ωB97M-V, with the thermal terms, it lies under a neighbouring minimum, and so is no barrier from that side.", "centre": "Si2", "centre's_charge": 1.77, "centre's_neighbours": [{"atoms": "Si2–N7", "group": "NH₂(Si), which leaves", "length_ang": 2.342, "bond_order": 0.25, "charge": -0.98, "hydrogen_bonds_accepted": 0}, {"atoms": "Si2–O1", "group": "OH", "length_ang": 1.716, "bond_order": 0.6, "charge": -0.91, "hydrogen_bonds_accepted": 0, "angle_from_the_leaving_atom": 178}, {"atoms": "Si2–N3", "group": "NH(Si)", "length_ang": 1.743, "bond_order": 0.72, "charge": -1.17, "hydrogen_bonds_accepted": 1, "angle_from_the_leaving_atom": 84}, {"atoms": "Si2–N5", "group": "NH(Si)", "length_ang": 1.731, "bond_order": 0.75, "charge": -1.18, "hydrogen_bonds_accepted": 0, "angle_from_the_leaving_atom": 85}, {"atoms": "Si2–O9", "group": "OH", "length_ang": 1.654, "bond_order": 0.76, "charge": -0.93, "hydrogen_bonds_accepted": 0, "angle_from_the_leaving_atom": 85}]}, {"point": "the products' complex", "molecules": "Si₃H₉N₂O₂⁻ + SiH₅N + 3 H₂O", "free_energy_at_25_C_kJ_per_mol": {"ωB97M-V": -36.5, "PBE0-D3(BJ)": -35.3, "r²SCAN-D4": -43.2, "LC-ωPBE-D3(BJ)": -29.3, "CCSD(T)": -36.0, "ωB97M-V in C-PCM": -35.4}, "energy_without_thermal_terms_by_ωB97M-V_kJ_per_mol": -102.2, "centre": "Si2", "centre's_charge": 1.79, "centre's_neighbours": [{"atoms": "Si2–N7", "group": "NH₂(Si), which leaves", "length_ang": 3.718, "bond_order": 0, "charge": -1.01, "hydrogen_bonds_accepted": 1}, {"atoms": "Si2–O1", "group": "OH", "length_ang": 1.658, "bond_order": 0.74, "charge": -0.94, "hydrogen_bonds_accepted": 0}, {"atoms": "Si2–N3", "group": "NH(Si)", "length_ang": 1.732, "bond_order": 0.73, "charge": -1.2, "hydrogen_bonds_accepted": 0}, {"atoms": "Si2–N5", "group": "NH(Si)", "length_ang": 1.735, "bond_order": 0.7, "charge": -1.2, "hydrogen_bonds_accepted": 0}, {"atoms": "Si2–O9", "group": "O", "length_ang": 1.604, "bond_order": 0.88, "charge": -1.03, "hydrogen_bonds_accepted": 3}]}], "barrier": {"at_25_C_kJ_per_mol": {"ωB97M-V": 58.7, "PBE0-D3(BJ)": 64.0, "r²SCAN-D4": 56.0, "LC-ωPBE-D3(BJ)": 62.2, "CCSD(T)": 62.3, "ωB97M-V in C-PCM": 59.5}, "range_over_the_methods_kJ_per_mol": 8.0, "that_range_as_percent_of_ωB97M-V's_barrier": 14, "by_ωB97M-V_it_runs": "from the reactants' complex to saddle 2", "its_parts_by_ωB97M-V_kJ_per_mol": {"energy_in_a_vacuum": 42.4, "the_continuum": 2.1, "zero_point_energy": 0.0, "thermal_enthalpy": -8.1, "minus_T_times_entropy": 22.3}, "the_same_rise_by_the_structures'_B3LYP-D4_kJ_per_mol": 81.6}, "rates": [{"celsius": 25, "barrier_by_ωB97M-V_kJ_per_mol": 58.7, "log10_of_the_rate_per_second_with_1_mol_per_L_of_etchant": {"ωB97M-V": 2.5, "PBE0-D3(BJ)": 1.6, "r²SCAN-D4": 3.0, "LC-ωPBE-D3(BJ)": 1.9, "CCSD(T)": 1.9, "ωB97M-V in C-PCM": 2.4}, "log10_of_the_dilute_rate_constant_from_the_separate_reactants_by_ωB97M-V_L_per_mol_s": 4.1}, {"celsius": 80, "barrier_by_ωB97M-V_kJ_per_mol": 62.4, "log10_of_the_rate_per_second_with_1_mol_per_L_of_etchant": {"ωB97M-V": 3.6, "PBE0-D3(BJ)": 3.0, "r²SCAN-D4": 4.3, "LC-ωPBE-D3(BJ)": 2.8, "CCSD(T)": 3.1, "ωB97M-V in C-PCM": 3.6}}], "another_path": {"mechanism": "associative: the centre takes a new group, and the bond breaks afterwards", "points": ["the reactants' complex", "saddle 1", "intermediate 1", {"point": "saddle 4", "what": "Between the two ends of its descents, H30 moves from O12 to N3.", "unstable_mode_per_cm": "1047i", "that_mode_mostly_changes": ["O12–H30", "N3–H30"], "free_energy_at_25_C_kJ_per_mol": {"ωB97M-V": 50.2, "PBE0-D3(BJ)": 50.9, "r²SCAN-D4": 38.6, "LC-ωPBE-D3(BJ)": 54.4, "CCSD(T)": 54.3, "ωB97M-V in C-PCM": 52.8}, "energy_without_thermal_terms_by_ωB97M-V_kJ_per_mol": -23.0, "centre": "Si2", "centre's_charge": 1.74, "centre's_neighbours": [{"atoms": "Si2–N7", "group": "NH(Si), which leaves", "length_ang": 1.766, "bond_order": 0.69, "charge": -1.16, "hydrogen_bonds_accepted": 1}, {"atoms": "Si2–O1", "group": "OH", "length_ang": 1.698, "bond_order": 0.68, "charge": -0.92, "hydrogen_bonds_accepted": 0, "angle_from_the_leaving_atom": 120}, {"atoms": "Si2–N3", "group": "NH₂(Si)", "length_ang": 1.957, "bond_order": 0.47, "charge": -1.04, "hydrogen_bonds_accepted": 0, "angle_from_the_leaving_atom": 90}, {"atoms": "Si2–N5", "group": "NH(Si)", "length_ang": 1.749, "bond_order": 0.73, "charge": -1.17, "hydrogen_bonds_accepted": 0, "angle_from_the_leaving_atom": 122}, {"atoms": "Si2–O9", "group": "OH", "length_ang": 1.786, "bond_order": 0.53, "charge": -0.93, "hydrogen_bonds_accepted": 0, "angle_from_the_leaving_atom": 91}], "other_changing_bonds": [{"atoms": "N3–H30", "length_ang": 1.271, "bond_order": 0.46}, {"atoms": "O12–H30", "length_ang": 1.254, "bond_order": 0.4}], "other_imaginary_modes_counted_as_real_per_cm": ["19i"]}, {"point": "intermediate 3", "what": "an adduct", "molecules": "Si₄H₁₅N₃O₂ + OH⁻ + 2 H₂O", "free_energy_at_25_C_kJ_per_mol": {"ωB97M-V": 46.8, "PBE0-D3(BJ)": 53.6, "r²SCAN-D4": 42.6, "LC-ωPBE-D3(BJ)": 54.0, "CCSD(T)": 52.7, "ωB97M-V in C-PCM": 48.8}, "energy_without_thermal_terms_by_ωB97M-V_kJ_per_mol": -35.9, "note": "It's the same molecule as intermediate 2, but for its conformer and any protons away from the centre, with a like group named as the one that leaves. So no saddle need be crossed between them.", "centre": "Si2", "centre's_charge": 1.75, "centre's_neighbours": [{"atoms": "Si2–N7", "group": "NH(Si), which leaves", "length_ang": 1.749, "bond_order": 0.71, "charge": -1.17, "hydrogen_bonds_accepted": 1}, {"atoms": "Si2–O1", "group": "OH", "length_ang": 1.697, "bond_order": 0.68, "charge": -0.91, "hydrogen_bonds_accepted": 0, "angle_from_the_leaving_atom": 120}, {"atoms": "Si2–N3", "group": "NH₂(Si)", "length_ang": 2.052, "bond_order": 0.39, "charge": -0.96, "hydrogen_bonds_accepted": 0, "angle_from_the_leaving_atom": 89}, {"atoms": "Si2–N5", "group": "NH(Si)", "length_ang": 1.738, "bond_order": 0.75, "charge": -1.18, "hydrogen_bonds_accepted": 0, "angle_from_the_leaving_atom": 120}, {"atoms": "Si2–O9", "group": "OH", "length_ang": 1.75, "bond_order": 0.57, "charge": -0.91, "hydrogen_bonds_accepted": 0, "angle_from_the_leaving_atom": 90}]}, "intermediate 2", "saddle 3", "the products' complex"], "barrier_at_25_C_kJ_per_mol": {"ωB97M-V": 59.0, "PBE0-D3(BJ)": 64.0, "r²SCAN-D4": 56.0, "LC-ωPBE-D3(BJ)": 62.1, "CCSD(T)": 63.2, "ωB97M-V in C-PCM": 64.3}}, "net_reaction": {"about": "That bond's reaction with the neutral reagent, between separate molecules in the continuum with no explicit water, each at 1 mol/L but for water, which is pure. Against eight measured equilibria, ωB97M-V's net reactions are 28 kJ/mol (109%) too favourable for the four in which HF replaces a borate's OH, and 6 (47%) off on average for the rest.", "smiles": "O + O[Si](N[SiH3])(N[SiH3])N[SiH3] >> N[SiH3] + O[Si](O)(N[SiH3])N[SiH3]", "free_energy_at_25_C_kJ_per_mol": {"ωB97M-V": -36.5, "PBE0-D3(BJ)": -31.5, "r²SCAN-D4": -39.7, "LC-ωPBE-D3(BJ)": -28.9, "CCSD(T)": -36.4, "ωB97M-V in C-PCM": -41.7}, "energy_without_thermal_terms_by_ωB97M-V_kJ_per_mol": -18.3}, "other_saddles_or_held_points": {"about": "These are the structures' own B3LYP-D4 energies, with no thermal terms, above the reactants' complex. None is on the paths above.", "list": [{"between": ["the products' complex", "intermediate 1"], "is_a_saddle": true, "energy_kJ_per_mol": 69.9, "changing_bonds_ang": ["Si–N 1.99", "N–H 1.26", "O–H 1.26"]}]}, "starts_in_the_search": 9569, "series": ["Si(OH)–NHSiH₃, with NHSiH₃ or OSiH₃ on the centre, in which what changes is the number of OSiH₃ groups on the centre", "Si(OH)–NHSiH₃, with OH or NHSiH₃ on the centre, in which what changes is the number of NHSiH₃ groups on the centre", "Si(NHSiH₃)₂(OH)–NHSiH₃ with each etchant"], "structures_ang": {"the separate cluster": ["O -1.642 1.956 1.097", "Si -0.668 0.777 0.466", "N 0.678 0.468 1.483", "Si 1.317 -1.089 1.892", "N -0.124 1.355 -1.051", "Si 1.510 1.366 -1.620", "N -1.495 -0.709 0.227", "Si -1.572 -1.609 -1.249", "H -2.091 1.777 1.937", "H 1.152 1.270 1.901", "H 2.598 -0.873 2.610", "H 1.571 -1.911 0.683", "H 0.411 -1.870 2.775", "H -0.816 1.770 -1.677", "H 2.138 0.027 -1.495", "H 1.485 1.760 -3.050", "H 2.373 2.328 -0.883", "H -2.014 -1.101 1.014", "H -2.256 -2.893 -0.956", "H -2.333 -0.905 -2.315", "H -0.219 -1.894 -1.790"], "the reactants' complex": ["O -1.575 -0.276 -0.072", "Si 0.026 -0.313 -0.147", "N 0.629 -1.211 -1.502", "Si 1.847 -2.429 -1.449", "N 0.721 1.273 -0.267", "Si 1.912 1.784 -1.400", "N 0.755 -1.035 1.253", "Si 2.006 -0.342 2.213", "O -2.367 2.947 1.535", "O -2.877 -2.326 -1.122", "O -2.665 1.909 -1.071", "O -2.443 0.253 2.367", "H -2.377 2.062 1.963", "H 0.174 -1.071 -2.404", "H 2.130 -2.852 -2.846", "H 1.443 -3.641 -0.684", "H 3.112 -1.941 -0.842", "H 0.304 2.007 0.306", "H 3.128 0.934 -1.359", "H 2.301 3.179 -1.063", "H 1.434 1.781 -2.811", "H 0.344 -1.898 1.609", "H 1.600 0.907 2.913", "H 2.386 -1.336 3.252", "H 3.216 -0.014 1.416", "H -2.471 2.724 0.584", "H -2.213 -2.827 -1.619", "H -2.366 -1.556 -0.728", "H -2.237 1.059 -0.738", "H -2.031 2.271 -1.708", "H -1.738 -0.023 2.971", "H -2.109 0.002 1.450"], "saddle 1": ["O -1.317 0.713 1.379", "Si -0.401 0.568 -0.010", "N 0.032 -1.036 -0.470", "Si -0.900 -2.069 -1.482", "N -1.670 0.954 -1.157", "Si -3.314 1.346 -0.844", "N 0.750 1.816 -0.317", "Si 0.461 3.242 -1.238", "O 1.246 0.015 1.775", "O 2.457 -3.310 0.978", "O 0.566 -2.258 2.786", "O 3.366 -0.692 0.492", "H -0.767 0.463 2.140", "H 0.820 -1.471 0.003", "H -2.301 -2.257 -1.016", "H -0.239 -3.401 -1.487", "H -0.980 -1.597 -2.891", "H 1.439 0.759 2.362", "H -3.982 1.595 -2.149", "H -4.056 0.256 -0.154", "H -3.476 2.566 -0.008", "H 1.639 1.756 0.175", "H 1.680 4.090 -1.138", "H -0.693 4.043 -0.748", "H 0.214 2.974 -2.680", "H 2.539 -0.357 1.001", "H 1.757 -3.055 1.621", "H 2.854 -2.444 0.730", "H 0.804 -1.325 2.438", "H -0.339 -2.415 2.478", "H -1.416 0.944 -2.144", "H 3.226 -0.414 -0.425"], "intermediate 1": ["O -1.815 -0.635 0.014", "Si -0.019 -0.292 0.155", "N 0.223 -0.815 -1.535", "Si 1.700 -1.492 -2.126", "N 0.155 -1.464 1.451", "Si 1.559 -1.839 2.363", "N -0.435 1.382 0.483", "Si 0.591 2.603 1.111", "O 1.730 0.050 0.322", "O -2.910 0.902 -1.985", "O -3.173 -0.065 2.273", "O -0.280 1.586 -2.990", "H -2.005 -1.559 -0.199", "H -0.604 -1.211 -1.982", "H 2.294 -2.550 -1.266", "H 2.747 -0.461 -2.354", "H 1.405 -2.117 -3.446", "H -0.697 -1.926 1.761", "H 1.156 -2.866 3.370", "H 2.132 -0.702 3.135", "H 2.675 -2.434 1.581", "H -1.421 1.628 0.434", "H 1.706 2.980 0.197", "H -0.236 3.827 1.314", "H 1.216 2.279 2.424", "H 2.105 0.680 -0.307", "H -2.661 -0.274 1.444", "H -2.097 1.243 -2.410", "H -2.561 0.333 -1.254", "H -2.492 0.083 2.945", "H -0.014 0.787 -2.462", "H 0.024 2.338 -2.459"], "saddle 2": ["O 0.115 -1.616 -1.036", "Si 0.704 -0.420 0.046", "N 0.431 1.265 -0.330", "Si 1.609 2.366 -0.921", "N 1.485 -0.904 1.536", "Si 3.146 -1.291 1.751", "N -1.065 -0.541 0.867", "Si -1.736 -2.147 1.107", "O 2.310 -0.388 -0.716", "O -1.904 -0.554 -2.673", "O -2.754 0.777 -0.471", "O -2.507 3.434 -0.394", "H 0.804 -2.029 -1.576", "H -0.469 1.676 -0.096", "H 0.950 3.703 -0.996", "H 2.805 2.522 -0.048", "H 2.109 2.061 -2.290", "H 0.914 -1.000 2.372", "H 4.091 -0.160 1.546", "H 3.632 -2.428 0.923", "H 3.299 -1.711 3.176", "H -1.047 -0.031 1.756", "H -0.715 -3.176 1.413", "H -2.510 -2.560 -0.085", "H -2.676 -2.093 2.262", "H 2.329 -0.432 -1.681", "H -3.633 0.520 -0.156", "H -1.165 -0.999 -2.204", "H -2.318 -0.027 -1.940", "H -1.928 0.118 0.194", "H -1.708 3.627 -0.906", "H -2.599 2.437 -0.430"], "intermediate 2": ["O 0.366 0.266 -2.456", "Si -0.116 0.045 -0.801", "N 0.970 -1.306 -0.546", "Si 1.707 -2.150 -1.867", "N -1.765 -0.252 -1.277", "Si -2.400 0.015 -2.858", "N -0.777 -0.261 1.223", "Si -2.147 0.720 1.798", "O 0.385 1.568 -0.348", "O 1.429 0.190 2.950", "O 0.675 2.490 2.224", "O 3.225 -0.150 1.062", "H 1.027 0.958 -2.586", "H 0.877 -1.862 0.302", "H 0.763 -2.617 -2.915", "H 2.783 -1.371 -2.529", "H 2.341 -3.365 -1.282", "H -2.412 -0.706 -0.636", "H -2.226 1.411 -3.335", "H -1.877 -0.891 -3.915", "H -3.867 -0.240 -2.768", "H 0.043 -0.154 1.871", "H -2.158 2.034 1.127", "H -3.388 -0.021 1.476", "H -2.050 0.904 3.265", "H 0.449 1.857 0.593", "H 1.484 -0.034 3.889", "H -1.031 -1.253 1.289", "H 1.031 1.600 2.620", "H 1.439 3.084 2.186", "H 2.600 -0.475 0.383", "H 2.621 -0.035 1.860"], "saddle 3": ["O 0.326 0.480 -2.539", "Si -0.134 0.358 -0.891", "N 0.803 -1.075 -0.562", "Si 1.432 -2.082 -1.824", "N -1.821 0.246 -1.264", "Si -2.506 0.423 -2.838", "N -0.835 0.133 1.332", "Si -1.720 -1.292 1.871", "O 0.489 1.812 -0.405", "O 1.523 0.576 2.899", "O 0.720 2.849 2.118", "O 3.199 -0.053 0.985", "H 1.097 1.034 -2.716", "H 0.691 -1.554 0.328", "H 0.423 -2.510 -2.828", "H 2.564 -1.456 -2.553", "H 1.949 -3.311 -1.161", "H -2.501 0.097 -0.525", "H -2.237 1.740 -3.473", "H -2.090 -0.629 -3.802", "H -3.981 0.307 -2.667", "H -1.385 0.985 1.479", "H -2.981 -1.389 1.100", "H -0.869 -2.476 1.611", "H -2.042 -1.237 3.319", "H 0.515 2.130 0.529", "H 1.621 0.383 3.841", "H 0.025 0.251 1.917", "H 1.093 1.975 2.534", "H 1.471 3.459 2.073", "H 2.538 -0.345 0.328", "H 2.623 0.170 1.784"], "the products' complex": ["O -0.023 1.932 -0.738", "Si -0.778 0.521 -0.302", "N -2.445 0.777 -0.702", "Si -3.801 0.320 0.255", "N -0.744 0.289 1.417", "Si -0.224 -1.111 2.272", "N 2.755 1.666 -0.471", "Si 3.200 2.102 1.151", "O -0.104 -0.765 -0.983", "O 2.441 -1.369 -0.744", "O 0.094 -0.704 -3.630", "O -1.497 -3.006 -1.098", "H 0.971 1.894 -0.682", "H -2.655 1.164 -1.622", "H -3.955 1.142 1.487", "H -3.738 -1.098 0.700", "H -5.028 0.498 -0.566", "H -1.015 1.083 1.997", "H -0.980 -2.328 1.872", "H 1.218 -1.426 2.077", "H -0.446 -0.877 3.723", "H 3.215 2.184 -1.222", "H 2.916 3.547 1.338", "H 4.632 1.870 1.490", "H 2.370 1.298 2.078", "H 2.803 0.660 -0.681", "H 2.578 -1.638 0.176", "H 1.459 -1.147 -0.801", "H -0.521 -1.380 -3.948", "H 0.004 -0.728 -2.631", "H -1.726 -3.218 -0.182", "H -0.976 -2.149 -1.030"], "saddle 4": ["O 1.665 -1.757 1.127", "Si 0.928 -0.537 0.204", "N -0.768 -1.010 1.057", "Si -1.491 -2.590 0.807", "N 0.813 1.067 0.891", "Si 2.014 2.294 0.908", "N 0.235 -0.933 -1.371", "Si 1.132 -1.440 -2.756", "O 2.513 -0.190 -0.543", "O -2.008 2.659 2.294", "O -1.332 1.634 -1.853", "O -2.435 0.785 0.453", "H 2.614 -1.815 0.945", "H -0.632 -0.869 2.064", "H -2.248 -2.556 -0.469", "H -0.506 -3.695 0.737", "H -2.442 -2.876 1.912", "H -0.042 1.318 1.382", "H 3.261 1.924 1.633", "H 2.432 2.742 -0.450", "H 1.433 3.476 1.603", "H -0.753 -1.173 -1.421", "H 1.894 -0.336 -3.399", "H 0.147 -1.938 -3.756", "H 2.093 -2.543 -2.490", "H 2.519 0.504 -1.215", "H -1.821 1.372 -1.025", "H -1.415 3.287 1.855", "H -0.634 0.953 -1.894", "H -1.632 -0.132 0.748", "H -3.327 0.409 0.430", "H -2.208 1.968 1.596"], "intermediate 3": ["O 1.431 -1.919 1.085", "Si 0.944 -0.567 0.182", "N -0.872 -0.962 1.052", "Si -1.446 -2.649 1.021", "N 0.912 0.992 0.949", "Si 1.996 2.278 0.584", "N 0.212 -0.794 -1.391", "Si 1.074 -1.148 -2.846", "O 2.495 -0.303 -0.582", "O -1.722 2.121 2.362", "O -1.213 1.881 -1.786", "O -2.643 0.999 0.220", "H 2.323 -2.233 0.884", "H -0.763 -0.688 2.035", "H -0.994 -3.317 -0.216", "H -0.950 -3.354 2.221", "H -2.930 -2.636 1.043", "H 0.092 1.280 1.486", "H 3.398 2.021 1.011", "H 2.044 2.665 -0.852", "H 1.521 3.471 1.340", "H -0.785 -0.990 -1.445", "H 1.824 0.008 -3.397", "H 0.046 -1.524 -3.858", "H 2.017 -2.292 -2.738", "H 3.282 -0.442 -0.039", "H -1.834 1.579 -1.045", "H -1.583 3.055 2.153", "H -0.537 1.179 -1.779", "H -1.600 -0.289 0.678", "H -3.597 0.857 0.148", "H -2.144 1.719 1.522"]}, "run_times": ["search by a learned potential (OrbMol-v2) plus a model of solvation (32 atoms): 803 s on 32 vCPUs (Intel Xeon).", "convergence of saddles, with the descents to their ends, by B3LYP-D4 in C-PCM water, in PySCF, 5 runs (32 atoms): 800 to 2,446 s each on 16 vCPUs (AMD EPYC).", "relaxation of the lowest candidates by B3LYP-D4 in C-PCM water, in PySCF, 5 runs (32 atoms): 529 to 748 s each on 16 vCPUs (AMD EPYC).", "vibrations by B3LYP-D4 in C-PCM water, in PySCF, 9 runs (32 atoms): 776 to 1,086 s each on 32 vCPUs (AMD EPYC, Intel Xeon).", "def2-TZVPD single points in PySCF, in four functionals in SMD water, and in ωB97M-V also in C-PCM and a vacuum, 10 runs (32 atoms): 657 to 1,115 s each on 8 vCPUs (AMD EPYC, Intel Xeon).", "search by a learned potential (OrbMol-v2) plus a model of solvation, 4 runs (11 to 21 atoms): 147 to 337 s each on 16 vCPUs (AMD EPYC, Intel Xeon).", "relaxation of the lowest candidates by B3LYP-D4 in C-PCM water, in PySCF, 2 runs (17 to 21 atoms): 159 to 268 s each on 8 vCPUs (AMD EPYC, Intel Xeon).", "vibrations by B3LYP-D4 in C-PCM water, in PySCF, 2 runs (17 to 21 atoms): 153 to 590 s each on 16 vCPUs (AMD EPYC).", "relaxation of the lowest candidates by B3LYP-D4 in C-PCM water, in PySCF, 3 runs (3 to 11 atoms): 17 to 108 s each on 4 vCPUs (AMD EPYC).", "vibrations by B3LYP-D4 in C-PCM water, in PySCF, 3 runs (3 to 11 atoms): 7 to 101 s each on 4 vCPUs (AMD EPYC).", "search by a learned potential (OrbMol-v2) plus a model of solvation, 2 runs (3 to 7 atoms): 10 to 22 s each on 4 vCPUs (AMD EPYC).", "def2-TZVPD single points in PySCF, in four functionals in SMD water, and in ωB97M-V also in C-PCM and a vacuum, 5 runs (3 to 21 atoms): 18 to 274 s each on 4 vCPUs (AMD EPYC)."]}